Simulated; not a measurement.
{"formula": "C4H16Br3CeO4", "space_group": "P-1", "property": "band gap", "method": {"name": "HSE06, without phonons or spin–orbit coupling", "program": "dft", "known_error": "We have no test on such magnets, and in our tests on 44 magnetic insulators of 3d metals HSE06 missed the measured gap by 0.7 eV on average."}, "notes": ["Coordinates of k are in the reciprocal axes of the conventional cell.", "The remaining notes are on the crystal's structure and ground state.", "r²SCAN leaves the 4f electron of trivalent Ce at the Fermi level, which can make an insulator a metal. A partly filled 4f shell has several states in r²SCAN, and a calculation can end in one that is up to 0.1 eV per atom above the lowest.", "r²SCAN+rVV10 can choose the wrong magnetic order, or give one to a crystal that really has none."], "caution": "The crystal's structure or ground state is in some doubt; see the notes after the results.", "values": {"band_gap_eV": 4.67, "gap_type": "direct", "valence_top_at": "zone-boundary point k = (0, 0.5, −0.5)", "conduction_bottom_at": "zone-boundary point k = (0, 0.5, −0.5)", "least_direct_gap_eV": 4.67}, "structure": {"cell": {"a": 8.306, "b": 8.719, "c": 10.424, "alpha": 112.4, "beta": 91.58, "gamma": 106.38}, "sites": [["Ce", "2i", 0.1647, 0.2759, 0.1803], ["H", "2i", 0.0083, 0.4118, 0.8763], ["H", "2i", 0.0191, -0.0249, 0.3576], ["H", "2i", 0.0141, 0.8303, 0.5221], ["H", "2i", 0.0817, 0.5391, 0.6646], ["H", "2i", 0.1292, 0.3468, 0.7394], ["H", "2i", 0.1587, 0.9811, 0.8072], ["H", "2i", 0.2164, 0.5509, 0.8863], ["H", "2i", 0.1912, 0.023, 0.6139], ["H", "2i", 0.2416, 0.733, 0.3689], ["H", "2i", 0.3466, 0.8388, 0.2633], ["H", "2i", 0.4017, 0.8811, 0.7153], ["H", "2i", 0.3545, 0.7687, 0.8279], ["H", "2i", 0.4068, 0.5878, 0.1386], ["H", "2i", 0.4695, 0.0369, 0.1188], ["H", "2i", 0.4942, 0.3469, 0.358], ["H", "2i", 0.4661, 0.7891, 0.3798], ["C", "2i", 0.0656, 0.9449, 0.6202], ["C", "2i", 0.1, 0.458, 0.816], ["C", "2i", 0.3468, 0.7462, 0.31], ["C", "2i", 0.456, 0.8457, 0.7923], ["O", "2i", 0.024, 0.5388, 0.7453], ["O", "2i", 0.0783, 0.8834, 0.7282], ["O", "2i", 0.3227, 0.5761, 0.2008], ["O", "2i", 0.4315, 0.2511, 0.2699], ["Br", "2i", 0.1268, 0.8829, 0.0548], ["Br", "2i", 0.2488, 0.4695, 0.4955], ["Br", "2i", 0.3588, 0.2502, 0.9382]], "relaxed_in": "r²SCAN+rVV10", "starting_structure": "a measured one from the Crystallography Open Database"}, "ground_state": {"method": "r²SCAN+rVV10", "program": "dft", "energy_above_hull_meV_per_atom": 118, "band_gap_eV": 1.03, "magnetic_order": "ferromagnetic", "kind_of_order_is_decided_in_this_method": false}, "notes_on_the_results": {"notes": ["Both edges belong to the majority spin.", "The conduction bands are as low at Γ, to within 0.01 eV.", "The remaining notes are on the crystal's structure and ground state.", "The magnetic order is undecided, since the lowest states are too close to rank with confidence."]}, "run_times": {"this_property": ["HSE06 single point with band energies (56 atoms, 12 k-points, bands at 8 k-points, spin-polarised): 26 min on 32 vCPUs (Intel Xeon)."]}}